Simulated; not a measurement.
{"formula": "La3CSb", "space_group": "Cmcm", "property": "electric field gradients and quadrupole couplings", "method": {"name": "r²SCAN+rVV10", "program": "dft", "known_error": "In our tests on 74 crystals, none a known magnet or with a U, 83 quadrupole couplings lay typically 10% from the measured ones, but small ones can be far off, and in four salts with nearly degenerate d orbitals Fe's Mössbauer splittings were mostly 1.6 to 3 times too large."}, "notes": ["The gradients are for atoms at rest. Vzz is the tensor's principal value of largest size. A coupling is the size of eQVzz/h, for the isotope's tabulated quadrupole moment Q (Stone, IAEA, INDC(NDS)-0833, 2021). A site's number counts its element's sites in the structure's order.", "Spin–orbit coupling is left out, which can move the gradients at and beside Sb. In our tests it moved some heavy elements' by next to nothing, and Bi's in Bi₂Se₃ by over half.", "The gradients are those of the magnetic state, whose order, uneven filling of the orbitals or slight distortion can give a site a gradient or an asymmetry that the structure's symmetry forbids. Where it makes a site's atoms differ, the largest is given. An NQR line leaves out the hyperfine field of that order, which would split it.", "The remaining notes are on the crystal's structure and ground state.", "r²SCAN+rVV10 can give a metal moments that are too large, or that the real one lacks, and can choose the wrong order."], "caution": "Some of these results are doubtful; see the notes after them.", "structure": {"cell": {"a": 4.132, "b": 12.786, "c": 10.543}, "sites": [["La", "4c", 0, 0.0496, 0.25], ["La", "8f", 0, 0.3703, 0.0432], ["C", "4a", 0, 0, 0], ["Sb", "4c", 0, 0.7536, 0.25]], "relaxed_in": "r²SCAN+rVV10", "starting_structure": "a calculated one from the Alexandria database"}, "values": {"sites": {"La1": {"Vzz_1e21_V_per_m2": -25.9, "asymmetry": 0.14, "isotope": "139La", "quadrupole_coupling_size_MHz": 129, "highest_NQR_line_MHz": 27.6}, "La2": {"Vzz_1e21_V_per_m2": 15.5, "asymmetry": 0.59, "isotope": "139La", "quadrupole_coupling_size_MHz": 77.1, "highest_NQR_line_MHz": 15.9}, "C": {"Vzz_1e21_V_per_m2": -0.29, "asymmetry": 0.25}, "Sb": {"Vzz_1e21_V_per_m2": -5.89, "asymmetry": 0.97, "isotope": "121Sb", "quadrupole_coupling_size_MHz": 77.4, "highest_NQR_line_MHz": 20.6}}}, "ground_state": {"method": "r²SCAN+rVV10", "program": "dft", "energy_above_hull_meV_per_atom": 47, "magnetic_order": "antiferromagnetic"}, "notes_on_the_results": {"notes": ["By Löwdin's projections, Sb's p orbital along the axis of Vzz holds 1.31 electrons, and the two across it 1.27 each on average. These counts move charge from anions to cations, so they compare only between sites with like neighbours, and to about 0.03 electron. In our tests an imbalance of under 0.2 electron followed the gradient poorly.", "At La1, La2 and C, a coarser mesh of k-points may change the gradient by up to a quarter, or by 0.04 × 10²¹ V/m² where it is small.", "Where the asymmetry is near 1, Vzz's sign and axis say little.", "The remaining notes are on the crystal's structure and ground state.", "The crystal lies 47 meV per atom above another structure of this formula, one from Alexandria in space group P6_3/mmc.", "Relaxing the crystal in its magnetic order failed or led to another order, so its structure is not its own minimum."]}, "run_times": {"this_property": ["r²SCAN+rVV10 single point with electric field gradients, 2 runs (20 atoms, spin-polarised): 96 s (160 k-points) and 4.3 min (350 k-points) on 16 vCPUs (Intel Xeon).", "r²SCAN+rVV10 single point (20 atoms, 160 k-points, spin-polarised): 2.5 min on 16 vCPUs (Intel Xeon).", "Together these used 2.2 vCPU-hours."]}}